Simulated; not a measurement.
{"title": "The residual resistivity of Rh (fcc) with N between the sites, 5.8 for each 100 of all its sites", "composition, at.%": {"Rh": 94.5, "N": 5.5}, "the perfect crystal": "Rh (fcc), Fm-3m (225)", "series": ["The residual resistivity of Rh (fcc) with N between the sites", "The residual resistivity of Rh (fcc) with defects, about 6 for each 100 of all the crystal's sites", "The residual resistivity of conductors with N between the sites, about 6 for each 100 of all the crystal's sites"], "method": "The Kubo–Greenwood formula, summed by our own script on the levels and velocities of plane-wave PAW DFT in VASP 6.6.1, in r²SCAN, PBEsol and LDA, all on structures that PBEsol relaxed at 520 eV on 2×2×2 k-points. Each method has one self-consistent run on each cell, on 8 other inequivalent k-points, at 400 eV, with a Gaussian smearing of 0.1 eV and the PBE PAW datasets N and Rh. The runs have no spin, and no moments were tried. A periodic cell conducts perfectly by itself, so each one's conductivity, as a mean over directions, was summed with an added scattering rate η of 0.1 to 0.5 eV (a Lorentzian's half width), and fitted to 1/(ρ + aη) + cη. The result is the cells' mean ρ, and the extrapolation is our own. The atoms are at rest, so it leaves out phonons, as well as grain boundaries, surfaces, spin–orbit coupling and localisation beyond the cell.", "structures found by": "Three supercells of different shapes each had 208 Rh sites. In each, 12 N atoms were put at random, but at least 2.45 Å apart, on images of one place. That place is the lowest that the learned potential PET-MAD found for a lone one, by relaxing it from 3 holes and points between neighbours. Each cell was shaken and relaxed on PET-MAD, and PBEsol then relaxed its atoms and its cell. The disorder is frozen in, and wasn't annealed. We didn't calculate whether the crystal would hold so much, or would hold it in this form, so a real film may instead have other defects, clusters or a second phase.", "our tests": "We compared about 680 of our results with about 3 defects for each 100 sites, in PBEsol, with the dilute limit by another method and program, which they needn't match exactly. In hosts with ample carriers, about 530 defects with no spin gave a median of 0.99 times that limit, with four fifths between 0.78 and 1.22 times, and all between 0.3 and 2.5. Another 70 weak scatterers, whose limit is under 5 µΩ·cm, gave 0.8 to 2.3 times, and 34 that were run with spin 0.2 to 1.9. In semimetals and other hosts with few carriers, 46 gave 0.1 to 3.3 times. That leaves out the cases that we call unresolved and ten whose guests lay in another place, and no larger amount was compared. The functionals share these errors, so their spread is no bound on them.", "lab check": "This method narrowly passed its lab check on crystals. r²SCAN (or PBEsol, for three with moments) was off by a factor of 1.32 on average, where our limit for passing is 1.35, against the measured residual resistivities of 21 crystals with 2 to 26% of vacancies or solutes. It gave 0.6 to 1.3 times the measured value, but 3.5 times for one nitride whose perfect crystal is unstable. It put in the right order all ten pairs that differ only in amount, and whose measured values differ by over 20%. None had interstitials or exchanged atoms, and none was of NiAl, TiN, Ru, Mo, Rh or Ir.", "results": {"r²SCAN": {"the residual resistivity, in µΩ·cm": 12.2, "the same from each cell alone, µΩ·cm": [11.9, 12.2, 12.6], "the same from η of 0.2 to 0.6 eV, µΩ·cm": 12.8, "the same for the perfect crystal, which should give zero, µΩ·cm": 0.3, "states at the Fermi level, per eV and atom": 1.3, "the perfect crystal's states there": 1.1}, "PBEsol": {"the residual resistivity, in µΩ·cm": 12.4, "the same from each cell alone, µΩ·cm": [12.1, 12.4, 12.8], "the same from η of 0.2 to 0.6 eV, µΩ·cm": 13.0, "the same for the perfect crystal, which should give zero, µΩ·cm": 0.3, "states at the Fermi level, per eV and atom": 1.4, "the perfect crystal's states there": 1.2}, "LDA": {"the residual resistivity, in µΩ·cm": 12.5, "the same from each cell alone, µΩ·cm": [12.1, 12.4, 12.9], "the same from η of 0.2 to 0.6 eV, µΩ·cm": 13.0, "the same for the perfect crystal, which should give zero, µΩ·cm": 0.3, "states at the Fermi level, per eV and atom": 1.4, "the perfect crystal's states there": 1.2}}, "the methods' range, as % of their mean": 2, "the resistivity over the number of defects for each 100 of all the sites, µΩ·cm": {"r²SCAN": 2.1, "PBEsol": 2.1, "LDA": 2.2}, "each element's rough share of the states at the Fermi level within the atoms' spheres, in r²SCAN, %": {"Rh": 100, "N": 0}, "the relaxed cells, in PBEsol": {"density, g/cm³": 12.4, "the perfect crystal's density, g/cm³": 12.7, "swelling over the perfect crystal with as many sites, % by volume (unsure by 0.5 points or more)": 3.6, "a guest's mean number of host atoms within 1.25 times its distance from the second nearest": {"Rh": 6.0}, "the largest principal strain of any cell against the perfect crystal, at equal volumes, % (unsure by up to 2 points)": 0.1, "rms move of the atoms from their sites, Å": 0.07, "shortest and typical distance from an atom of the first element to the nearest of the second, Å": {"N–N": [2.83, 3.55], "N–Rh": [1.93, 1.97], "Rh–Rh": [2.57, 2.63]}}, "the first cell": {"vectors, Å": [[3.823, -9.546, 9.549], [3.813, -7.642, -11.461], [13.359, 5.727, 0.008]], "atoms, Å": [["N", 11.45, -5.82, 0.06], ["N", 11.46, 0.01, 1.94], ["N", 7.69, -1.84, 3.83], ["N", 17.18, -5.72, -5.71], ["N", 11.45, -11.47, 1.9], ["N", 11.44, -3.76, -1.99], ["N", 5.66, -3.86, 3.82], ["N", 3.89, -7.65, 1.84], ["N", 9.58, -7.66, 3.82], ["N", 3.81, -1.91, -0.02], ["N", 11.44, -3.79, -9.53], ["N", 15.22, -1.93, 3.92], ["Rh", 17.17, -3.78, -9.54], ["Rh", 17.19, -5.68, -7.7], ["Rh", 17.15, -7.72, -5.66], ["Rh", 15.28, -11.45, -3.79], ["Rh", 17.18, -9.56, -3.77], ["Rh", 19.11, -7.67, -3.75], ["Rh", 15.27, -13.36, -2.0], ["Rh", 17.22, -11.43, -1.92], ["Rh", 19.1, -9.55, -1.88], ["Rh", 11.44, -5.78, -9.56], ["Rh", 13.44, -3.79, -9.55], ["Rh", 15.27, -1.88, -9.54], ["Rh", 9.45, -9.45, -7.62], ["Rh", 11.45, -7.51, -7.62], ["Rh", 13.37, -5.71, -7.58], ["Rh", 15.24, -3.77, -7.65], ["Rh", 9.52, -11.47, -5.62], ["Rh", 11.46, -9.54, -5.63], ["Rh", 13.38, -7.63, -5.68], ["Rh", 15.18, -5.7, -5.71], ["Rh", 17.17, -3.71, -5.72], ["Rh", 9.53, -13.38, -3.79], ["Rh", 11.45, -11.47, -3.8], ["Rh", 13.37, -9.56, -3.81], ["Rh", 15.26, -7.68, -3.77], ["Rh", 17.18, -5.73, -3.71], ["Rh", 9.52, -15.27, -1.9], ["Rh", 11.43, -13.38, -1.92], ["Rh", 13.34, -11.43, -1.93], ["Rh", 15.29, -9.55, -1.91], ["Rh", 17.18, -7.65, -1.89], ["Rh", 15.29, -11.34, 0.0], ["Rh", 17.2, -9.53, 0.01], ["Rh", 19.08, -7.64, 0.01], ["Rh", 5.67, -7.58, -9.52], ["Rh", 7.61, -5.73, -9.55], ["Rh", 9.45, -3.85, -9.58], ["Rh", 5.73, -9.48, -7.66], ["Rh", 7.6, -7.59, -7.63], ["Rh", 9.5, -5.75, -7.59], ["Rh", 11.45, -3.81, -7.53], ["Rh", 13.39, -1.86, -7.61], ["Rh", 15.27, 0.02, -7.63], ["Rh", 5.81, -11.45, -5.69], ["Rh", 7.59, -9.49, -5.68], ["Rh", 9.5, -7.62, -5.69], ["Rh", 11.45, -5.75, -5.7], ["Rh", 13.39, -3.79, -5.72], ["Rh", 15.27, -1.89, -5.73], ["Rh", 7.62, -11.46, -3.79], ["Rh", 9.52, -9.55, -3.81], ["Rh", 11.44, -7.66, -3.83], ["Rh", 13.39, -5.76, -3.83], ["Rh", 15.25, -3.78, -3.81], ["Rh", 7.63, -13.37, -1.9], ["Rh", 9.52, -11.47, -1.92], ["Rh", 11.44, -9.55, -1.93], ["Rh", 13.39, -7.68, -1.94], ["Rh", 15.27, -5.75, -1.91], ["Rh", 17.18, -3.83, -1.91], ["Rh", 7.62, -15.27, 0.01], ["Rh", 9.51, -13.4, -0.03], ["Rh", 11.44, -11.46, -0.1], ["Rh", 13.41, -9.52, -0.03], ["Rh", 15.29, -7.66, 0.01], ["Rh", 17.18, -5.75, -0.01], ["Rh", 13.44, -11.42, 1.95], ["Rh", 15.3, -9.53, 1.93], ["Rh", 17.19, -7.64, 1.92], ["Rh", 3.8, -7.62, -7.64], ["Rh", 5.69, -5.72, -7.63], ["Rh", 7.61, -3.92, -7.63], ["Rh", 5.71, -7.62, -5.72], ["Rh", 7.6, -5.74, -5.72], ["Rh", 9.54, -3.85, -5.7], ["Rh", 11.47, -1.87, -5.72], ["Rh", 13.37, 0.02, -5.73], ["Rh", 5.74, -9.52, -3.79], ["Rh", 7.61, -7.64, -3.81], ["Rh", 9.5, -5.77, -3.85], ["Rh", 11.46, -3.81, -3.95], ["Rh", 13.4, -1.86, -3.86], ["Rh", 15.27, 0.01, -3.84], ["Rh", 5.73, -11.47, -1.9], ["Rh", 7.63, -9.57, -1.92], ["Rh", 9.5, -7.68, -1.95], ["Rh", 11.44, -5.82, -2.0], ["Rh", 13.45, -3.81, -1.94], ["Rh", 15.27, -1.89, -1.94], ["Rh", 7.62, -11.49, -0.02], ["Rh", 9.49, -9.56, -0.05], ["Rh", 11.45, -7.77, -0.01], ["Rh", 13.46, -5.77, 0.01], ["Rh", 15.25, -3.86, -0.03], ["Rh", 7.62, -13.39, 1.9], ["Rh", 9.44, -11.49, 1.9], ["Rh", 11.49, -9.49, 1.9], ["Rh", 13.43, -7.68, 1.94], ["Rh", 15.28, -5.75, 1.91], ["Rh", 17.2, -3.93, 1.89], ["Rh", 13.42, -9.52, 3.86], ["Rh", 15.29, -7.63, 3.83], ["Rh", 17.2, -5.75, 3.83], ["Rh", 3.81, -5.73, -5.74], ["Rh", 5.68, -3.86, -5.71], ["Rh", 7.63, -1.93, -5.64], ["Rh", 3.82, -7.63, -3.82], ["Rh", 5.71, -5.74, -3.83], ["Rh", 7.63, -3.84, -3.84], ["Rh", 9.53, -1.88, -3.85], ["Rh", 11.47, 0.02, -3.83], ["Rh", 13.36, 1.91, -3.83], ["Rh", 5.73, -7.64, -1.93], ["Rh", 7.62, -5.75, -1.95], ["Rh", 9.44, -3.81, -1.95], ["Rh", 11.45, -1.79, -1.94], ["Rh", 13.37, 0.02, -1.94], ["Rh", 5.75, -9.59, -0.05], ["Rh", 7.61, -7.67, -0.04], ["Rh", 9.45, -5.76, -0.02], ["Rh", 11.45, -3.76, 0.05], ["Rh", 13.41, -1.9, -0.04], ["Rh", 15.23, 0.04, -0.07], ["Rh", 5.73, -11.48, 1.9], ["Rh", 7.6, -9.62, 1.87], ["Rh", 9.5, -7.7, 1.83], ["Rh", 11.5, -5.74, 2.01], ["Rh", 13.38, -3.83, 1.91], ["Rh", 15.2, -1.93, 1.83], ["Rh", 7.62, -11.49, 3.82], ["Rh", 9.51, -9.65, 3.85], ["Rh", 11.58, -7.65, 3.85], ["Rh", 13.39, -5.73, 3.85], ["Rh", 15.28, -3.93, 3.85], ["Rh", 13.39, -7.63, 5.75], ["Rh", 15.28, -5.74, 5.76], ["Rh", 17.21, -3.87, 5.78], ["Rh", 19.08, -7.65, 3.82], ["Rh", 3.81, -3.84, -3.84], ["Rh", 5.72, -1.93, -3.81], ["Rh", 7.67, -0.01, -3.79], ["Rh", 3.82, -5.72, -1.95], ["Rh", 5.75, -3.85, -1.96], ["Rh", 7.63, -1.9, -1.93], ["Rh", 9.54, 0.02, -1.92], ["Rh", 11.46, 1.93, -1.92], ["Rh", 13.36, 3.82, -1.91], ["Rh", 3.83, -7.65, -0.14], ["Rh", 5.76, -5.72, -0.06], ["Rh", 7.64, -3.82, -0.02], ["Rh", 9.49, -1.9, -0.01], ["Rh", 11.46, 0.02, -0.09], ["Rh", 13.38, 1.95, -0.04], ["Rh", 5.85, -7.66, 1.88], ["Rh", 7.65, -5.74, 1.85], ["Rh", 9.54, -3.83, 1.9], ["Rh", 11.46, -1.99, 1.91], ["Rh", 13.43, 0.03, 1.87], ["Rh", 5.76, -9.61, 3.85], ["Rh", 7.57, -7.68, 3.84], ["Rh", 9.57, -5.67, 3.85], ["Rh", 11.48, -3.86, 3.86], ["Rh", 13.27, -1.95, 3.88], ["Rh", 15.27, 0.05, 3.83], ["Rh", 5.72, -11.49, 5.72], ["Rh", 7.61, -9.59, 5.77], ["Rh", 9.55, -7.64, 5.83], ["Rh", 11.5, -5.72, 5.79], ["Rh", 13.36, -3.86, 5.8], ["Rh", 15.28, -1.93, 5.89], ["Rh", 11.47, -7.64, 7.64], ["Rh", 13.39, -5.72, 7.66], ["Rh", 15.29, -3.84, 7.67], ["Rh", 1.88, -3.84, -1.97], ["Rh", 3.81, -1.93, -2.01], ["Rh", 5.75, 0.01, -1.94], ["Rh", 3.81, -3.9, -0.04], ["Rh", 5.81, -1.89, -0.03], ["Rh", 7.63, 0.03, -0.02], ["Rh", 9.55, 1.93, -0.06], ["Rh", 11.46, 3.84, -0.01], ["Rh", 3.8, -5.67, 1.85], ["Rh", 5.74, -3.85, 1.82], ["Rh", 7.64, -1.89, 1.83], ["Rh", 9.47, 0.04, 1.88], ["Rh", 11.46, 2.02, 1.91], ["Rh", 3.91, -7.67, 3.91], ["Rh", 5.76, -5.82, 3.87], ["Rh", 7.71, -3.9, 3.84], ["Rh", 9.65, -1.95, 3.88], ["Rh", 11.43, -0.01, 3.93], ["Rh", 5.74, -7.65, 5.78], ["Rh", 7.65, -5.74, 5.82], ["Rh", 9.58, -3.87, 5.8], ["Rh", 11.45, -1.94, 5.8], ["Rh", 5.7, -9.53, 7.63], ["Rh", 7.62, -7.64, 7.64], ["Rh", 9.55, -5.72, 7.66], ["Rh", 1.81, -1.89, -0.01], ["Rh", 3.8, 0.1, -0.01], ["Rh", 5.7, 1.89, -0.04], ["Rh", 1.88, -3.81, 1.9], ["Rh", 3.78, -1.85, 1.97], ["Rh", 5.71, 0.08, 1.9], ["Rh", 3.7, -3.8, 3.83], ["Rh", 3.82, -5.74, 5.82], ["Rh", 3.83, -7.65, 7.67], ["Rh", 7.63, -17.17, -1.9]]}, "run_times": ["relaxations with the learned potential PET-MAD, and not DFT, 5 runs (59 to 220 atoms): 23 to 40 s each on 4 vCPUs (AMD EPYC).", "PBEsol relaxation, in VASP, 4 runs (208 to 220 atoms): 2,397 to 6,613 s each on 32 vCPUs (AMD EPYC, Intel Xeon).", "r²SCAN single point with optical matrix elements, in VASP, 6 runs (208 to 220 atoms): 2,450 to 6,596 s each on 32 vCPUs (AMD EPYC, Intel Xeon).", "PBEsol single point with optical matrix elements, in VASP, 6 runs (208 to 220 atoms): 1,592 to 4,709 s each on 32 vCPUs (AMD EPYC, Intel Xeon).", "LDA single point with optical matrix elements, in VASP, 6 runs (208 to 220 atoms): 1,404 to 4,549 s each on 32 vCPUs (AMD EPYC, Intel Xeon)."]}